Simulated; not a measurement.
{"formula": "Ti3VSe8", "space_group": "R-3m", "property": "one free layer's structure and bands, and the energy to peel it off the crystal", "method": {"name": "r²SCAN+rVV10", "program": "dft", "known_error": "Layers with moments or a Hubbard U are all but untested against measurement, and in our tests of r²SCAN+rVV10 on others its exfoliation energies lay within the wide scatter of measurements for three crystals and 35% under the one measurement for a fourth, and of gapless layers only graphene has been compared, whose work function it put 0.3 eV too low."}, "notes": ["The layer's values leave out spin–orbit coupling.", "The free layer keeps the order of spins that it has within the crystal, though the crystal as a whole is antiferromagnetic, and no other was tried.", "r²SCAN can give a metal moments that the real one lacks, so the layer's may be false, and so may the bands that it has with them.", "The shortest contact between the crystal's layers is Se–Se.", "The layer was relaxed with about 14 Å of vacuum between its images, keeping its symmetry, and wasn't tested for distortions or unstable vibrations. Its cell is converged to about 0.3% by its stress, with any steps made between relaxations in fixed cells.", "The space group and the ground state are the bulk crystal's, as are the sizes of the errors in the later notes, though their warnings about the method hold for the layer too.", "The remaining notes are on the crystal's structure and ground state.", "Without a U, r²SCAN+rVV10 can turn an insulating sulfide or selenide with moments into a metal, as r²SCAN did GaV₄S₈ in our tests, though most such metals had no gap in HSE06 either.", "r²SCAN+rVV10 can give a metal moments that are too large, or that the real one lacks, and can choose the wrong order."], "caution": "Some of these results are doubtful; see the notes after them.", "values": {"exfoliation_energy_meV_per_Å2": 19.7, "exfoliation_energy_meV_per_atom": 70, "exfoliation_energy_from_a_better_stacking_meV_per_Å2": 22.1, "layer_band_gap_eV": 0.0, "layer_states_at_fermi_level_per_eV_per_atom": 0.31, "layer_work_function_eV": 5.57, "layer_magnetic_order": "ferromagnetic", "layer_net_moment_μB_per_formula_unit": 1.25, "layer_thickness_between_outermost_nuclei_Å": 3.09, "layer_strain_when_freed_percent": 0.0, "layer_spacing_in_the_crystal_Å": 6.3, "shortest_contact_between_layers_Å": 3.8}, "structure": {"free_layer": {"layer_group_in_its_standard_setting": "p-3m1", "cell": {"a": 6.999, "b": 6.999, "gamma": 120.0}, "columns": ["element", "x", "y", "height_Å", "moment_within_its_sphere_μB"], "atoms": [["Ti", 0.0, 0.5, 0.0, 0.06], ["Ti", 0.5, 0.0, 0.0, 0.06], ["Ti", 0.5, 0.5, 0.0, 0.06], ["V", 0.0, 0.0, 0.0, 1.33], ["Se", 0.3333, 0.6667, -1.546, -0.03], ["Se", 0.3309, 0.1654, -1.531, -0.05], ["Se", 0.8346, 0.1654, -1.531, -0.05], ["Se", 0.8346, 0.6691, -1.531, -0.05], ["Se", 0.1654, 0.3309, 1.531, -0.05], ["Se", 0.1654, 0.8346, 1.531, -0.05], ["Se", 0.6691, 0.8346, 1.531, -0.05], ["Se", 0.6667, 0.3333, 1.546, -0.03]], "relaxed_in": "r²SCAN+rVV10"}, "bulk_crystal": {"cell": {"a": 6.999, "c": 18.908}, "sites": [["Ti", "9d", 0.5, 0, 0.5], ["V", "3b", 0, 0, 0.5], ["Se", "6c", 0, 0, 0.2486], ["Se", "18h", 0.1654, 0.8346, 0.581]], "relaxed_in": "r²SCAN+rVV10", "starting_structure": "a calculated one from the Alexandria database"}}, "ground_state": {"method": "r²SCAN+rVV10", "program": "dft", "energy_above_hull_meV_per_atom": 22, "magnetic_order": "antiferromagnetic", "kind_of_order_is_decided_in_this_method": false}, "notes_on_the_results": {"notes": ["By an estimate from runs of rigid layers, the crystal would gain 2.5 meV/Å² by sliding its layers to another stacking.", "The remaining notes are on the crystal's structure and ground state.", "The magnetic order is undecided, since the lowest states are too close to rank with confidence."]}, "run_times": {"this_property": ["r²SCAN+rVV10 single point, 10 runs (spin-polarised): from 13 s (12 atoms, 64 k-points, cell with vacuum) to 12 min (24 atoms, 384 k-points) on 16 vCPUs (AMD EPYC), summing to 61 min.", "r²SCAN+rVV10 relaxation in a fixed cell, 2 runs (12 atoms, 64 k-points, spin-polarised, cell with vacuum): 10 s (4 steps) and 15 s (3 steps) on 16 vCPUs (AMD EPYC).", "r²SCAN+rVV10 single point with band energies (12 atoms, 64 k-points, bands at 57 k-points, spin-polarised, cell with vacuum): 45 s on 16 vCPUs (AMD EPYC).", "Together these used 16 vCPU-hours."]}}